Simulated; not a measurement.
{"molecule": "WFCl3", "what": "The cross section and rate for the ionisation of trichlorofluorotungsten by electrons, with its polarisability, in the gas", "formula": "Cl3FW", "about": "Each species is calculated as one molecule in vacuum, in its lowest form found. Molecules are chosen to fill series, and some have never been made.", "series": ["The ions of MFCl3, in the gas", "The ions of WCl3X, in the gas", "The ions of WFₙCl3, in the gas", "The ions of WF₄₋ₙClₙ, in the gas", "The ions of WFClₙ, in the gas"], "method": {"structure": "The lowest form found of the neutral, a triplet, from starts that the learned potential OrbMol-v2 proposed. It was relaxed in ωB97X-D3(BJ), in PySCF.", "cross_section": "The binary-encounter-Bethe (BEB) model of Kim and Rudd (Phys. Rev. A 50, 3954), a formula with no fitted constant, on the binding and kinetic energies of Hartree–Fock orbitals from PySCF 2.15.1. Those are in def2-TZVP. The level with the largest share (91%) of the orbital that ωB97X-D3(BJ)'s ion lacks is moved to ωB97M-V's vertical ionisation energy, as is any that lies above that, and the others keep Hartree–Fock's energies, which are often too deep. The rates depend strongly on those levels, so they're rougher than the peak. It's the total over all the ions that a collision gives, but leaves out excitation followed by autoionisation. Orbitals of like energies are listed together. Atoms beyond Ne have that basis uncontracted, and SBKJC core potentials, after Huo and Kim (Chem. Phys. Lett. 319, 576). Ionisation from those cores is left out.", "on_G₀W₀'s_levels": "The same sum, on ωB97X-D3(BJ)'s orbitals in that basis, with their binding energies from PySCF's G₀W₀ (density-fitted, by analytic continuation), and with no level moved. Each estimates a band of the photoelectron spectrum, without spin–orbit coupling, though beyond about 20 eV a real band often breaks up into satellites. Levels that DFT puts deeper than 40 eV only keep DFT's energies, and are marked so. A level's make-up is Löwdin's, in the free atoms' orbitals. Each spin has levels of its own, which only roughly stand for the ion's multiplets.", "dipole_and_polarisability": "ωB97M-V without its VV10 term, in PySCF, with all electrons in x2c-TZVPPall and diffuse functions. The polarisability is the electronic part alone, from the dipole in small static fields."}, "checks_against_measurements": ["On 1 measured peak cross section of a transition metal's compound, BEB on Hartree–Fock's levels is off by 0.30 Å² (2.0%), but that is too few to judge. BEB on G₀W₀'s levels is off by 9.7%.", "The rates, and the cross sections away from the peak, aren't checked.", "On 23 measured first photoelectron bands of transition metals' compounds (mostly closed shells), G₀W₀ is off by a mean of 0.25 eV (2.6%) and at most 0.7 eV, which passes the limit of 5% that was set beforehand. Their deeper levels aren't checked.", "On 16 measured polarisabilities (of hydrides, halides, three metallocenes and OsO4), ωB97M-V is off by a mean of 0.31 Å³ (3.6%), which passes the limit of 6% that was set beforehand, as do its trends. It had no case like this one, so this counts as unchecked."], "vertical_ionisation_energy_eV": {"ωB97M-V": 8.62, "PBE0-D3(BJ)": 8.49, "r²SCAN-D4": 8.28, "B2GP-PLYP-D3(BJ)": 8.33, "CCSD(T)": 8.44}, "Hartree–Fock_orbitals_[binding_eV,kinetic_eV,electrons]": [[10.8, 45.6, 2, "moved to the ionisation energy"], [12.7, 24.1, 1], [13.2, 24.0, 3], [13.6, 24.3, 2], [14.1, 22.5, 4], [15.0, 29.3, 4], [15.6, 24.4, 2], [15.9, 33.8, 2], [18.4, 78.1, 2], [19.3, 77.8, 4], [30.1, 15.8, 6], [43.0, 106.3, 2], [55.4, 50.3, 3], [58.8, 49.6, 3], [96.1, 37.0, 1], [98.5, 36.4, 1], [716.1, 1013.4, 2]], "BEB_cross_section_Å²": {"10 eV": 0.207, "12 eV": 0.509, "15 eV": 1.42, "20 eV": 4.55, "30 eV": 9.05, "50 eV": 12.9, "70 eV": 13.8, "100 eV": 13.5, "200 eV": 10.9, "500 eV": 6.5, "1000 eV": 3.97}, "its_peak": {"eV": 78, "Å²": 13.8}, "BEB_rate_coefficient_for_Maxwellian_electrons_m³_per_s": {"kT = 2 eV": {"value": 3.2e-16, "with_the_methods'_highest_and_lowest_ionisation_energies": [3.2e-16, 3.8e-16]}, "kT = 3 eV": {"value": 2.4e-15, "with_the_methods'_highest_and_lowest_ionisation_energies": [2.4e-15, 2.7e-15]}, "kT = 5 eV": {"value": 1.6e-14, "with_the_methods'_highest_and_lowest_ionisation_energies": [1.6e-14, 1.7e-14]}, "kT = 10 eV": {"value": 9e-14, "with_the_methods'_highest_and_lowest_ionisation_energies": [9e-14, 9.2e-14]}}, "on_G₀W₀'s_levels": {"G₀W₀_levels_[binding_eV,kinetic_eV,electrons,make-up]": [[8.6, 48.8, 2, "55% W 5d, 38% Cl 3p"], [11.9, 24.4, 1, "100% Cl 3p"], [12.3, 24.9, 3, "97% Cl 3p"], [12.6, 25.5, 2, "95% Cl 3p"], [13.1, 24.2, 4, "87% Cl 3p"], [13.8, 31.1, 4, "74% Cl 3p"], [14.1, 28.4, 2, "65% Cl 3p, 32% W 5d"], [14.4, 24.5, 2, "80% Cl 3p"], [16.0, 75.5, 2, "85% F 2p"], [16.3, 73.3, 2, "79% F 2p"], [16.9, 81.0, 2, "83% F 2p"], [25.2, 16.1, 5, "91% Cl 3s"], [25.5, 15.1, 1, "86% Cl 3s"], [36.7, 107.8, 2, "90% F 2s"], [50.5, 50.0, 3, "97% W 5p", "DFT's"], [51.9, 49.8, 3, "98% W 5p", "DFT's"], [86.9, 37.2, 2, "98% W 5s", "DFT's"], [674.6, 1012.9, 2, "100% F 1s", "DFT's"]], "BEB_cross_section_Å²": {"10 eV": 0.209, "12 eV": 0.505, "15 eV": 2.16, "20 eV": 5.98, "30 eV": 11.1, "50 eV": 15.1, "70 eV": 16.0, "100 eV": 15.6, "200 eV": 12.4, "500 eV": 7.31, "1000 eV": 4.44}, "its_peak": {"eV": 74, "Å²": 16.0}, "BEB_rate_coefficient_for_Maxwellian_electrons_m³_per_s": {"kT = 2 eV": 3.9e-16, "kT = 3 eV": 3.2e-15, "kT = 5 eV": 2.1e-14, "kT = 10 eV": 1.1e-13}, "agreement": "Its first level, at 8.56 eV, is 1% below ωB97M-V's vertical ionisation energy without its spin–orbit shift. Its peak is 16% above that on Hartree–Fock's levels, and its rate at kT = 3 eV is 29% above theirs."}, "in_ωB97M-V": {"dipole_moment_D": 0.31, "mean_polarisability_Å³": 12.7}, "atoms_in_ωB97X-D3(BJ)_Å": "W 0.000 0.000 0.000; F 0.441 -1.800 0.097; Cl 0.062 0.790 -2.105; Cl 1.391 1.304 1.193; Cl -2.068 0.431 0.773", "run_times": ["ωB97X-D3(BJ) relaxations of a neutral species, with its vibrations, and its single points in four functionals and with spin–orbit coupling, and its ions at that structure, its Hartree–Fock orbitals and its dipole in small fields, in PySCF (5 atoms): 1,611 s on 8 vCPUs (AMD EPYC).", "ωB97X-D3(BJ) single points of a neutral and its cation, with the neutral's Hartree–Fock orbitals and G0W0 levels, in PySCF (5 atoms): 82 s on 4 vCPUs (AMD EPYC)."]}